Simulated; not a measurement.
{"formula": "Al2Ti7O15", "space_group": "C2/m", "property": "surface energy and work function", "of": {"face": "(0 1 0)", "termination": "Al2Ti7O15, with Al2Ti7O15 at 1.48 Å beneath it as cut"}, "method": {"name": "r²SCAN on a slab", "program": "dft", "known_error": "In our r²SCAN tests on four faces of Fe and Ni, work functions were 0.25 to 1.0 eV too low, and Fe's mean surface energy matched measurement; other magnets' are untested."}, "notes": ["The slab was started in the crystal's magnetic order, and no other was tried at the face.", "The surface stress is rough: in our test on one face of a metal, it went from 0.8 to 1.9 N/m with the mesh and the thickness.", "The moments are sizes, for each element's outermost atoms, however deep those lie. Each is within a sphere whose radius is about 0.4 of its atom's shortest bond, so a change in that bond at the face changes the value by that alone.", "The cut breaks 16.6 Ti–O (1.96 to 2.12 Å) and 2.4 Al–O (1.74 Å) bonds per nm², for the two new faces together.", "In r²SCAN+U (U = 1.4 eV on Ti) the crystal is a metal. Here it's relaxed and cut without the U, since our slabs can't be started from the orbitals that it fills with one. The slab's d or f electrons may still have settled in other orbitals than the crystal's, which isn't checked directly.", "The slab's atoms weren't shaken in DFT, so any distortion that orders the orbitals at the face may have been missed. In our tests with a U on six faces whose ions have a choice of orbitals, shaking lowered two surface energies, by 12 and 23%.", "The slab is bare and stoichiometric. A learned potential (PET-OMat) chose its cut and starting positions, from which r²SCAN relaxed it. A reconstruction may have been missed, and no other thickness was tried.", "The remaining notes are on the crystal's structure and ground state.", "Without a U, r²SCAN can turn an insulating oxide or halide with moments into a metal.", "r²SCAN can give a metal moments that are too large, or that the real one lacks, and can choose the wrong order."], "caution": "The crystal's structure or ground state is in some doubt; see the notes after the results.", "values": {"surface_energy_J_per_m2": 1.67, "work_function_eV": 3.63, "tensile_surface_stress_averaged_over_directions_N_per_m": -0.5, "outer_atoms_move_out_from_slab_middle_A": {"Al": -0.42, "Ti": -0.33, "O": {"least": -0.39, "greatest": 0.12}}, "moment_within_spheres_of_topmost_atoms_μB": {"Ti": {"least": 0.02, "greatest": 0.37}}, "their_moment_within_spheres_in_the_crystal_μB": {"Ti": 0.31}}, "structure": {"cell": {"a": 18.059, "b": 2.968, "c": 9.442, "beta": 98.53}, "sites": [["Al", "4i", 0.1582, 0, 0.7232], ["Ti", "2a", 0, 0, 0], ["Ti", "4i", 0.1886, 0, 0.3845], ["Ti", "4i", 0.3224, 0, 0.9532], ["Ti", "4i", 0.4907, 0, 0.649], ["O", "2c", 0, 0, 0.5], ["O", "4i", 0.0082, 0, 0.2127], ["O", "4i", 0.1877, 0, 0.1859], ["O", "4i", 0.2001, 0, 0.9078], ["O", "4i", 0.2265, 0, 0.6026], ["O", "4i", 0.3817, 0, 0.6062], ["O", "4i", 0.3925, 0, 0.3048], ["O", "4i", 0.4254, 0, 0.9919]], "relaxed_in": "r²SCAN", "starting_structure": "a measured one from the Crystallography Open Database", "slab": {"atoms": 168, "thickness_A": 10.4, "surface_cell": {"a": 9.44, "b": 18.06, "gamma": 81.5}}}, "ground_state": {"method": "r²SCAN", "program": "dft", "energy_above_hull_meV_per_atom": 5, "magnetic_order": "ferromagnetic", "kind_of_order_is_decided_in_this_method": false}, "notes_on_the_results": {"notes": ["Relaxing forms new Al–O bonds of 1.95 Å in place of severed ones.", "The remaining notes are on the crystal's structure and ground state.", "The magnetic order is undecided, since the lowest states are too close to rank with confidence."]}, "run_times": {"this_property": ["The learned potential PET-OMat, first guess at the structure, which DFT may not use (24 atoms): 8 s on 4 vCPUs (AMD EPYC).", "The learned potential PET-OMat, screening and relaxations of candidate slabs, 5 runs: from 9 s (at most 96 atoms) to 5.3 min (at most 96 atoms, 12 faces) on 16 vCPUs (Intel Xeon), summing to 12 min.", "r²SCAN relaxation in a fixed cell, 3 runs (spin-polarised, cell with vacuum): from 16 min (48 atoms, 52 k-points, 7 steps) to 1.8 h (96 atoms, 28 k-points, 13 steps) on 16 vCPUs (AMD EPYC), summing to 3.1 h.", "r²SCAN relaxation in a fixed cell (168 atoms, 8 k-points, spin-polarised, cell with vacuum, 10 steps): 3.9 h on 32 vCPUs (Intel Xeon).", "r²SCAN single point, 5 runs (spin-polarised): from 4.2 min (24 atoms, 912 k-points) to 9.1 min (48 atoms, 114 k-points, cell with vacuum) on 16 vCPUs, summing to 30 min.", "r²SCAN single point, 3 runs (spin-polarised): from 3.2 min (48 atoms, 420 k-points) to 64 min (168 atoms, 18 k-points, cell with vacuum) on 32 vCPUs, summing to 81 min.", "Together these used 227 vCPU-hours.", "These runs were for 4 cuts of its faces together."]}}